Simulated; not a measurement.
{"defect": "Ga in place of Al", "place": "0.8 Å into the amorphous Al₂O₃ from interface 1, amorphous InGa₃Zn₂O₈ under amorphous Al₂O₃", "stack": "amorphous Al₂O₃ on amorphous InGa₃Zn₂O₈", "series": ["Ga on the Al site of amorphous Al₂O₃ in a stack of amorphous Al₂O₃ on amorphous InGa₃Zn₂O₈, by its depth at interface 1, amorphous InGa₃Zn₂O₈ under amorphous Al₂O₃"], "model": "The clean cell has 270 atoms and is 11.0 × 11.0 Å in the plane. It repeats 14 Å of amorphous InGa₃Zn₂O₈ and 11 Å of amorphous Al₂O₃, with no vacuum. The periodic stack has 14 Å of amorphous InGa₃Zn₂O₈ and 11 Å of amorphous Al₂O₃, with two abrupt interfaces and no hydrogen. Both glasses were melted and quenched together, with walls to keep their cations from mixing, on the learned potential NEP89, and then annealed on the learned potential PET-MAD, while a restraint kept the layers from polarising along the normal. This one was chosen from 8 that r²SCAN relaxed, by their energies, gaps, built-in fields and odd coordinations. It was quenched as InGaZnO₄, and Ga then replaced half of the In, evenly in depth and on the sites with fewer neighbours. r²SCAN aged it by keeping whichever of 1022 local disturbances lowered it, and relaxed its atoms and its period at a fixed area. The glass rearranged on that replacement, with atoms moving by up to 2.2 Å, so a site may have other neighbours than in the InGaZnO₄ stack. It is one model of many possible local structures.", "method": "Plane-wave PAW DFT in our DFT code, with waves that fade out about a cutoff of 510 eV and end at 561, the one k-point (¼, ¼, ¼) and 0.01 eV of Gaussian smearing. The meta-GGA r²SCAN and the screened hybrid HSE06 each relaxed all the atoms, at a fixed lattice. The learned potential PET-MAD, which knows no charge, relaxed 44 starts near this site and proposed 11 forms. Rough neutral single points, and then the relaxed states' orbitals, suggested which charges could be stable with the Fermi level between about 0.0 and 4.5 eV on HSE06's scale below. No charge past ±4 was tried, nor past ±2 in a cell that differs from the clean one only by an O atom or an added H. r²SCAN relaxed the likeliest forms, and some that were built by rule, with the charge 0 or −1. In each charge that it held, it also relaxed any new form among the lowest two that another learned potential found from those forms and 32 or more distortions. That search had two rounds, whose starts and forms are counted together, repeats included. The second had more and other distortions, and handed up to twice as many forms to r²SCAN. HSE06 relaxed the lowest of them and further starts, with the charge 0 or −1. Each charge's lowest state was then solved again, in every functional, with a free spin and a search for lower electronic states. A charge counts only if it stays at the defect. Its periodic images are removed by this study's own solution of Komsa and Pasquarello's model, with a Gaussian charge and a fitted dipole between layers of calculated permittivity, lined up at the far atoms. As a check, HSE06 relaxed each state again in a cell of twice the area, without that search. A layer's band edges are calculated apart, in the same functional on a k-mesh, and lined up by the potential at its inner atoms. They are the bulk material's, and lack a thin layer's confinement, though a monolayer's are those of the lone sheet. A crystal's have r²SCAN's shift from spin–orbit coupling, which nothing else has, and a glass's lie in the tails of its bands. No energy has vibrations or temperature.", "known_errors": "Against 10 measured levels of dangling bonds at Si and SiC under SiO₂, HSE06 was 0.58 eV off on average (28% of the gap). That failed our check, as it did no better between like cases than predicting no change. On Si its +1/0 levels were on average 0.31 eV too low (28%), and its 0/−1 levels 0.13 eV too high (12%). On SiC those of a C adatom over a second-layer C, which may not be the measured centre, were 2.01 eV too high (62%). Against 46 measured levels of main-group defects in bulk crystals, placed in the middle of such stacks' channels, HSE06 gave a value for 43, and was 0.13 eV off on average (7% of the gap). That missed our marks, but beat predicting no change between like cases. Against 24 measured levels of transition metals placed likewise, HSE06 was 0.18 eV off on average (13% of the gap). That passed our check. Against 9 measured levels in insulators, which are less surely assigned, HSE06 gave a value for 7, and was 0.54 eV off on average (8% of the insulator's calculated gap), mostly too low. That missed our marks, but beat predicting no change between like cases. Against 36 measured valence offsets at insulators, HSE06 was 0.73 eV off on average (36% of their size), mostly too low. That missed our marks, but beat predicting no change between like cases. HSE06's isotropic hyperfine couplings were a median of 22% from 9 measured ones. That missed our marks, but beat predicting no change between like cases. A 4×4 k-mesh moved r²SCAN's formation energies of seven defects by up to 0.03 eV (about 1%) in a stack on Si that is 12 Å wide, and a Si vacancy's by 0.18 eV (about 5%) in one of 11 Å. The search for forms had one round unless the method says two, and it can miss a lower one, above all in a glass. After one round, a harder search put some charge over 0.1 eV lower in r²SCAN in 18 of 70 random defects, by 0.55 eV on average (19% of those formation energies) and up to 1.3. After two, a third round did so in 8 of 50 others, by 0.47 eV on average (23% of those formation energies) and up to 1.0. A state with fewer than two unpaired electrons had our DFT code's light search for lower electronic states, and its standard one lowered none of 180 such states. In 139 defects, VASP's r²SCAN levels on the same structures differed by 0.02 eV on average (0.8% of the first layer's HSE06 gap).", "notes": ["None of the other charges that were tried gave HSE06 a deep level in that range. This cell can't show a shallow level.", "The defect may have further levels in its own layer's wider gap, since a charge whose orbital lies in the bands of amorphous InGa₃Zn₂O₈ can't be kept on it here.", "In HSE06 the valence band of amorphous Al₂O₃ reaches into the gap of amorphous InGa₃Zn₂O₈, to 0.28 eV, so a level or a Fermi level under that lies in that band."], "conventions": "Edges, levels and orbitals count from each functional's own valence edge of amorphous InGa₃Zn₂O₈, where that layer comes nearest to the defect. A formation energy has the Fermi level there, and exchanges atoms with α-Ga and fcc Al. A solid element has its r²SCAN structure, a dense k-mesh, and no spin unless it's Cr, Mn, Fe, Co or Ni. A hybrid's energy for a metal is a doubtful zero, as the program often warned there of an unstable state, and its search lowered Co and Ni by 0.1 to 0.3 eV an atom. Atoms keep their numbers in the clean stack. The near atoms' places count from the defect's centre, with z across the layers. Each is at its periodic image nearest that, so a bond may cross the cell's edge. An IAO charge is an atom's charge in our DFT code's intrinsic atomic orbitals.", "the_site_in_the_clean_stack_in_HSE06": {"atoms": [{"atom": "Al180", "bonds_angstrom": ["O 1.842", "O 1.856", "O 1.861", "O 1.863", "O 2.051", "O 2.220"], "iao_charge": 1.29}]}, "band_edges_eV": {"HSE06": {"amorphous InGa₃Zn₂O₈": {"valence": 0.0, "conduction": 2.86}, "amorphous Al₂O₃": {"valence": 0.28, "conduction": 5.71}}, "HISS": {"amorphous InGa₃Zn₂O₈": {"valence": 0.0, "conduction": 3.81}, "amorphous Al₂O₃": {"valence": 0.21, "conduction": 6.72}}, "TASK": {"amorphous InGa₃Zn₂O₈": {"valence": 0.0, "conduction": 2.71}, "amorphous Al₂O₃": {"valence": 0.17, "conduction": 6.28}}, "r²SCAN": {"amorphous InGa₃Zn₂O₈": {"valence": 0.0, "conduction": 1.71}, "amorphous Al₂O₃": {"valence": 0.21, "conduction": 4.58}}}, "lowest held charges as the Fermi level rises through the gap of amorphous InGa₃Zn₂O₈": {"HSE06": ["0"], "HISS": ["0"], "TASK": ["0"], "r²SCAN": ["0"]}, "charge_states": [{"charge": "0", "formation_energy_eV": {"HSE06": 2.98, "HISS": 3.11, "r²SCAN": 3.05}, "in_HSE06": {"net_spin_moment_mu_B": 0, "atoms": [{"atom": "Ga271", "bonds_angstrom": {"O259": 1.903, "O268": 1.906, "O254": 1.922, "O226": 1.925, "O260": 2.109}, "iao_charge": 1.15}, {"atom": "O82", "bonds_angstrom": {"Al172": 1.872, "Al153": 1.906, "Al176": 2.144, "Al171": 2.147}, "bond_angles_degrees": [87.1, 90.0, 92.8, 96.8, 96.9, 173.2], "iao_charge": -0.87, "iao_charge_in_the_clean_stack": -0.87}, {"atom": "Al149", "bonds_angstrom": {"O105": 1.738, "O134": 1.756, "O204": 1.758, "O130": 1.792}, "bond_angles_degrees": [92.4, 93.0, 114.5, 116.6, 116.6, 118.5], "iao_charge": 1.3, "iao_charge_in_the_clean_stack": 1.29}], "new_bonds_angstrom": {"O82–Al176": 2.14, "O226–Ga271": 1.92, "O254–Ga271": 1.92, "O259–Ga271": 1.9, "O260–Ga271": 2.11, "O268–Ga271": 1.91}, "broken_bonds_angstrom": {"O82–Al149": 2.59}, "largest_move_of_a_host_atom_angstrom": {"within 5 Å": 0.24, "beyond": 0.17}, "included_correction_for_periodic_images_eV": -0.01, "near_atoms_angstrom": {"Ga271": [0.0, 0.0, 0.0], "O259": [-0.35, 1.84, 0.35], "O268": [-0.28, -0.07, -1.88], "O254": [-1.69, -0.77, 0.5], "O226": [0.48, -1.84, 0.28], "O260": [2.08, 0.08, 0.36], "O230": [0.39, 0.14, 2.33], "Al147": [0.35, 1.84, 2.01], "Al192": [2.14, -1.74, 0.89], "Al153": [-1.18, -2.4, 1.15], "Al169": [-3.08, -0.48, -0.49], "Ga3": [0.72, -1.19, -2.99], "Ga14": [3.01, 0.71, -1.19], "O138": [2.34, -0.64, -2.31], "Ga12": [-1.61, 0.75, -2.92], "Al168": [-1.74, 2.97, 0.43], "O262": [2.02, 2.28, 1.78], "O105": [-3.18, -1.89, -1.49], "O82": [-2.88, -3.25, 1.38], "Al149": [-3.71, -3.48, -1.06], "O204": [-2.47, -4.65, -0.67], "Al176": [-2.5, -3.18, 3.49], "Al172": [-2.29, -5.0, 1.11], "O130": [-3.81, -4.0, -2.77], "O134": [-5.21, -3.52, -0.14], "Al171": [-4.88, -3.96, 1.66]}}, "change of HSE06's formation energy in a cell of twice the area, eV": 0.01, "higher_forms_without_the_electronic_search": {"r²SCAN": [{"eV_higher": 0.09, "net_spin_moment_mu_B": 0, "new_bonds_angstrom": {"Zn44–O259": 2.09, "O82–Al176": 2.1, "O97–Al187": 1.98, "Al147–O233": 1.84, "Al150–O236": 2.07, "O226–Ga271": 1.99, "O230–Ga271": 2.26, "O254–Ga271": 1.95, "O259–Ga271": 1.86, "O260–Ga271": 2.08, "O268–Ga271": 2.01}, "broken_bonds_angstrom": {"Zn44–O253": 3.16, "O82–Al149": 2.62, "Al147–O259": 2.99, "Al187–O249": 2.46}}]}}], "to_add_to_HSE06's_formation_energies_eV": {"with Al from amorphous Al₂O₃ that is in equilibrium with the element O": -7.49}, "charges_tried_and_not_held": {"HSE06": {"−1": "an electron lay in the stack's own empty states, wholly or in part"}, "r²SCAN": {"−1": "an electron lay in the stack's own empty states, wholly or in part"}}, "agreement_of_the_functionals": {"formation_energies_of_one_sign": "1 of 1"}, "run_times": ["r²SCAN relaxation in our DFT code, 7 runs (270 atoms): 85 to 677 s each on 16 vCPUs (AMD EPYC, Intel Xeon).", "search of the defect's forms with the learned potential PET-MAD, 2 runs (270 atoms): 181 to 236 s each on 16 vCPUs (AMD EPYC).", "r²SCAN single point with a search for lower states in our DFT code, 2 runs (270 atoms): 137 to 204 s each on 16 vCPUs (AMD EPYC).", "r²SCAN rough single points on the proposed forms in our DFT code, 4 runs (270 atoms): 48 to 204 s each on 16 vCPUs (AMD EPYC, Intel Xeon).", "relaxations with a learned potential, and not DFT, 2 runs (270 atoms): 7 to 13 s each on one shared H100.", "HSE06 relaxation in our DFT code, 2 runs (270 to 540 atoms): 25 to 29 s each on one H200.", "HSE06 single point with a search for lower states in our DFT code, 2 runs (270 atoms): 588 to 1,496 s each on 32 vCPUs (AMD EPYC, Intel Xeon).", "HSE06 relaxation in our DFT code (270 atoms): 975 s on 16 vCPUs (Intel Xeon).", "HSE06 relaxation in our DFT code (270 atoms): 618 s on 32 vCPUs (Intel Xeon).", "HISS single point with a search for lower states in our DFT code, 2 runs (270 atoms): 559 to 1,036 s each on 32 vCPUs (AMD EPYC).", "TASK single point with a search for lower states in our DFT code, 2 runs (270 atoms): 145 to 217 s each on 16 vCPUs (AMD EPYC).", "HSE06 relaxation in our DFT code (540 atoms): 40 s on one H100."]}